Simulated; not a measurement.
{"formula": "Hf4FeBi2", "space_group": "I4/mcm", "property": "plasma frequency and Fermi velocity", "method": {"name": "r²SCAN", "program": "The DFT code and BoltzTraP2 26.3.1", "known_error": "In our tests on 28 metals, its plasma frequencies missed the measured ones by 13% in the median and were mostly too high, most of all in the magnets Fe and FeSn, at 1.7 and 2.6 times the measured."}, "notes": ["BoltzTraP2 interpolated the bands from 457 irreducible k-points. The sums over the Fermi surface are at 300 K, without spin–orbit coupling. The plasma frequency is Drude's, unscreened. All electrons are taken to have one mean free path λ, which isn't calculated. Correlations that make electrons heavier are left out.", "These are the figures of the magnetic order that is given, and can change much with that order.", "The remaining notes are on the crystal's structure and ground state.", "r²SCAN can give a metal moments that are too large, or that the real one lacks, and can choose the wrong order."], "structure": {"cell": {"a": 11.027, "c": 5.201}, "sites": [["Hf", "16k", 0.0815, 0.1959, 0], ["Fe", "4a", 0, 0, 0.25], ["Bi", "8h", 0.1396, 0.6396, 0]], "relaxed_in": "r²SCAN", "starting_structure": "a calculated one, made by putting other elements into a structure from the Materials Project or the Crystallography Open Database and relaxing it with the learned potential PET-OMat"}, "values": {"plasma_frequency_eV": 1.91, "rms_fermi_velocity_1e5_m_per_s": 2.32, "resistivity_times_mean_free_path_1e-16_ohm_m2": 35.1, "lowest_plasma_frequency_eV": 1.58, "highest_plasma_frequency_eV": 2.42, "resistivity_times_mean_free_path_along_best_axis_1e-16_ohm_m2": 21.1, "resistivity_times_mean_free_path_along_worst_axis_1e-16_ohm_m2": 52.6, "spin_polarisation_of_current_percent": 19}, "ground_state": {"method": "r²SCAN", "program": "dft", "energy_above_hull_meV_per_atom": 0, "magnetic_order": "ferromagnetic"}, "notes_on_the_results": {"notes": ["The plasma frequency is 1.58 eV in the ab plane and 2.42 along c, with a root mean square of 1.91.", "The resistivity times λ is 52.6 × 10⁻¹⁶ Ω m² in the ab plane and 21.1 along c, with a harmonic mean of 35.1.", "The mean plasma frequency is 1.47 eV for the majority spin and 1.21 eV for the minority spin, which add in squares. In these sums the two spins have 0.26 and 0.32 states per eV and atom, with root-mean-square velocities of 2.68 and 1.98 × 10⁵ m/s. With one relaxation time, the current's spin polarisation is 19%, in favour of the majority spin."]}, "run_times": {"this_property": ["r²SCAN single point with band energies, 7 runs (14 atoms, 384 k-points, spin-polarised): from 70 s (bands at 42 k-points) to 4.9 min (bands at 320 k-points) on 16 vCPUs (Intel Xeon), summing to 18 min.", "BoltzTraP2, band interpolation and Boltzmann transport, 4 runs (14 atoms, 15 bands): from 4 s (78 irreducible k-points) to 8 s (457 irreducible k-points) on 4 vCPUs (AMD EPYC), summing to 22 s.", "Together these used 4.8 vCPU-hours."]}}